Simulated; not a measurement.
{"formula": "BiMg2FeO6", "space_group": "R3", "property": "effective masses", "method": {"name": "r²SCAN+U without spin–orbit coupling or phonons, as the bare bands' conductivity masses, averaged over each edge's carriers at 300 K", "program": "The DFT code and BoltzTraP2 26.3.1"}, "notes": ["A carrier's mass is the harmonic mean over directions.", "The distance to the next band is the least at one k-point, among the states within 0.1 eV of the edge.", "The masses are averaged over magnetic domains.", "Spin–orbit coupling on its heavy atoms can change the masses markedly.", "The moments are held in their order, which a real crystal may have lost at 300 K. Another order, even of nearly the same energy, can halve or double a heavy mass.", "These masses can depend strongly on the U, and with the same U two codes differed by a quarter in one of our tests. Real carriers in such a crystal may hop as small polarons, which are left out.", "The remaining notes are on the crystal's structure and ground state.", "In our tests on oxides, the gap in r²SCAN with a U missed measured ones by 0.5 eV on average, and was about as often too wide as too narrow.", "r²SCAN+U can choose the wrong magnetic order, or give one to a crystal that really has none."], "caution": "Some of these results are doubtful; see the notes after them.", "values": {"electron_mass_mₑ": 0.54, "electron_masses_by_direction_mₑ": {"in the ab plane": 0.53, "along c": 0.56}, "electron_density_of_states_mass_mₑ": 0.51, "effective_density_of_conduction_states_at_300_K_per_cm3": 9.1e+18, "distance_to_the_next_conduction_band_of_its_spin_eV": 0.53, "hole_mass_mₑ": 3.6, "hole_masses_by_direction_mₑ": {"in the ab plane": 4.0, "along c": 3.0}, "hole_density_of_states_mass_mₑ": 5.3, "effective_density_of_valence_states_at_300_K_per_cm3": 3.1e+20, "distance_to_the_next_valence_band_of_its_spin_eV": 0.08}, "structure": {"cell": {"a": 5.235, "c": 14.054}, "sites": [["Bi", "3a", 0, 0, 0], ["Mg", "3a", 0, 0, 0.2082], ["Mg", "3a", 0, 0, 0.7088], ["Fe", "3a", 0, 0, 0.4973], ["O", "9b", 0.0091, 0.6986, 0.1042], ["O", "9b", 0.0391, 0.3707, 0.2687]], "relaxed_in": "r²SCAN+U (U = 2.5 eV on Fe)", "starting_structure": "a calculated one from the Alexandria database"}, "ground_state": {"method": "r²SCAN+U", "program": "dft", "energy_above_hull_meV_per_atom": 21, "magnetic_order": "antiferromagnetic"}, "notes_on_the_results": {"notes": ["The magnetic cell is twice as large as the crystal's primitive cell. That folds the bands, so the next band can be the same one, brought from another wavevector."], "on_the_method": {"known_error": "We have no test on magnets or on bands as narrow as its holes', whose masses depend strongly on the functional and the U, and whose real carriers often hop as small polarons."}}, "run_times": {"this_property": ["r²SCAN+U single point with band energies, 5 runs (20 atoms, 216 k-points, spin-polarised): from 53 s (bands at 160 k-points) to 2.1 min (bands at 122 k-points) on 16 vCPUs, summing to 7.6 min.", "BoltzTraP2, band interpolation and Boltzmann transport (20 atoms, 6 bands, 541 irreducible k-points): 9 s on 4 vCPUs (AMD EPYC).", "Together these used 2.0 vCPU-hours."]}}